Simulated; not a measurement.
{"formula": "RbAmPS4", "space_group": "P2_1/m", "property": "band gap", "method": {"name": "HSE06, without phonons or spin–orbit coupling", "program": "our DFT code", "known_error": "We have no test on such magnets, and in our tests on four magnetic dioxides of actinides HSE06 missed the measured gap by 0.3 eV on average."}, "notes": ["The least direct gap is taken within one spin.", "With americium this gap may depend on the code: in our one test, of its diiodide, VASP's was 0.4 eV narrower than our DFT code's.", "HSE06 with spin–orbit coupling isn't set up here for magnets.", "Spin–orbit coupling, which is left out, may change this gap.", "Coordinates of k are in the reciprocal axes of the conventional cell.", "The remaining notes are on the crystal's structure and ground state.", "Nearly all the compounds of Am from which the hull is built are copies of like elements' compounds, so a missing competing phase is likelier than usual.", "A partly filled 5f shell has several states in r²SCAN, and a calculation can end in one that is up to 0.1 eV per atom above the lowest, with another gap and another ranking of the magnetic orders. In our tests against measurement, r²SCAN bound trivalent americium too weakly, by about 0.8 eV for each Am atom, and tetravalent by 0.4. So it can make americium divalent where it really isn't.", "The ground state's moments on americium are the spins alone, without the orbital moments that spin–orbit coupling brings. In trivalent americium, the usual kind, the orbital moment cancels the spin, so americium may really have no moment.", "r²SCAN puts the filled 5f levels of americium too high and the empty ones too low, so the real gap may be much wider than r²SCAN's.", "The ground state's two gaps alone don't show whether spin–orbit coupling has inverted the bands.", "r²SCAN+rVV10 can choose the wrong magnetic order, or give one to a crystal that really has none."], "caution": "The crystal's structure or ground state is in some doubt; see the notes after the results.", "values": {"band_gap_eV": 1.41, "gap_type": "indirect", "valence_top_at": "Γ", "conduction_bottom_at": "zone-boundary point k = (0.5, 0, 0)", "least_direct_gap_eV": 1.44, "least_direct_gap_at": "zone-boundary point k = (0.5, 0, 0)", "band_gap_with_spin_orbit_eV": null}, "structure": {"cell": {"a": 6.27, "b": 6.628, "c": 9.086, "beta": 109.36}, "sites": [["Rb", "2e", 0.1914, 0.25, 0.4182], ["Am", "2e", 0.2889, 0.25, 0.965], ["P", "2e", 0.6873, 0.25, 0.8036], ["S", "2e", 0.861, 0.25, 0.0397], ["S", "2e", 0.9003, 0.25, 0.677], ["S", "4f", 0.5182, 0.5012, 0.2411]], "relaxed_in": "r²SCAN+rVV10", "starting_structure": "a guess, made by putting other elements into another crystal's structure, with its cell estimated from like compounds, by learned potentials and a fit to DFT's volumes"}, "ground_state": {"method": "r²SCAN+rVV10", "program": "our DFT code", "energy_above_hull_meV_per_atom": 29, "band_gap_eV": 0.37, "band_gap_with_spin_orbit_eV": 0.05, "magnetic_order": "ferromagnetic", "kind_of_order_is_decided_in_this_method": false}, "notes_on_the_results": {"notes": ["Both edges belong to the majority spin.", "The remaining notes are on the crystal's structure and ground state.", "The magnetic order is undecided, since the lowest states are too close to rank with confidence."]}, "run_times": {"this_property": ["Our DFT code, HSE06 single point with band energies (14 atoms, 24 k-points, bands at 4 k-points, spin-polarised): 4.4 min on 16 vCPUs (Intel Xeon).", "Our DFT code, PBEsol+U single point (14 atoms, 12 k-points, spin-polarised): 21 s on 4 vCPUs (Intel Xeon).", "Our DFT code, HSE06 single point (14 atoms, 24 k-points, spin-polarised): 4.6 min on 16 vCPUs (Intel Xeon).", "Together these used 2.4 vCPU-hours."]}}